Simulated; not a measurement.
{"material": "amorphous SiO₂/largely crystalline HfO₂ with an oxide layer of 50% C and 50% Y", "family": "dipole layers between amorphous silica and largely crystalline hafnia", "design": {"dopant": "Y", "codopant": "C", "share": 50}, "added_cations_1e14_per_cm2": {"C": 3.63, "Y": 3.63}, "method": "Learned potentials made this structure. NEP89 quenched the two films, and PET-MAD relaxed them, and then, with every mass set to 25 u, melted the middle of the stack at 5000 K, held it at 3200 K for 4.5 ps, cooled it to 1400 K in 9 ps and then to 100 K, and relaxed it. r²SCAN at 500 eV (PAW, Γ point, dipole correction) then relaxed it for up to 12 steps, towards 0.12 eV/Å. Atoms tagged 0 stayed where the potentials put them, and those tagged 2 moved as one body. The undoped stacks' and crystalline oxides' values were calculated beforehand in the DFT code, with the same PAW files. A threshold shift is the vacuum step of a blank, which is the same stack with a layer of HfO₂, less this stack's. In trials with C alone, no chain of bonds joined the silica to the hafnia in 12 of 16 cells. The shift of such a cell is that of two separate faces with the oxide between them, and not of a bonded gate stack. About half of the carbon was free CO₂.", "check_against_measurements": "This method missed its check: for six elements, differences between mean shifts were 0.32 V off, where 0.25 was allowed and predicting no change gives 0.44. That supports a large change's direction, and not its size. The other quantities are unchecked. No measured shift was compared for C. Measured with Y alone, in other stacks: −0.14 V for 0.1 nm of its oxide, and −0.22 V for 0.7 nm (Zheng et al., IEEE Transactions on Electron Devices, 2022).", "limits": "There is no silicon channel, gate metal or fixed charge, and the layer was put at the interface by hand. The potentials have no explicit long-range electrostatics. PET-MAD's energies favour large dipoles more than r²SCAN's do, so it probably exaggerates differences between layers. The slab's free faces can set its gap. The melt's height is fixed by an assumed volume for each oxide, which the added thickness mostly repeats.", "note": "This is one small glass. Its step scatters from glass to glass by 0.6 to 1.2 V, depending on the layer, so only the mean of many is a prediction. A state's shares are as the DFT code divides it among the atoms, and another division would give other shares.", "zero_of_the_shifts": "The blank only adds HfO₂ to HfO₂, which should shift nothing, yet its vacuum step lies 0.26 ± 0.05 V from that of the stack with no layer, for an unknown cause. So the zero of these shifts is unsure by about that much, and those from the blank were mostly more negative than the measured ones.", "threshold_shift_of_all_cells_V": {"mean": -0.481, "standard_error": 0.088, "cells": 124, "mean_from_the_stack_with_no_layer": -0.215}, "r2SCAN": {"vacuum_step_hafnia_less_silica_eV": -3.111, "slab_gap_eV": 2.601, "highest_filled_state_shares": {"O": 0.94, "Si": 0.04, "Hf": 0.0, "C": 0.0, "Y": 0.01}, "lowest_empty_state_shares": {"O": 0.4, "Si": 0.0, "Hf": 0.58, "C": 0.0, "Y": 0.02}, "threshold_shift_V": 1.742, "largest_force_left_eV_per_angstrom": 0.111, "dopants": {"C": {"effective_coordination_number": 2.45, "oxygen_bond_angstrom": 1.218, "share_of_its_oxygens_on_Si": 0.3, "share_of_its_oxygens_on_Hf": 0.2}, "Y": {"effective_coordination_number": 4.61, "oxygen_bond_angstrom": 2.21, "share_of_its_oxygens_on_Si": 0.26, "share_of_its_oxygens_on_Hf": 0.58}}, "Si_O_Si_bridges": 41, "oxygens_on_one_Si": 14, "O_O_bonds": 0}, "structure_from_the_learned_potentials": {"cell_angstrom": [10.5, 10.5, 30.0], "elements": "O O Si O O O O Si Si O O Si O O O Si O O Si Si Si O O Si O O O Si O O Si Si O O O O O Si Si O O O Si Si O O Si O O Si O O O O O O O O O Si O Si Si O O O O Si Si O O Si Hf O O O Hf Hf O O O Hf O Hf O Hf Hf O O Hf Hf O O O O Hf O O O O Hf Hf O Hf Hf O O O O O O O O O Hf Hf Hf Hf O O O O O Hf O O Hf O O O O Hf O O O Hf Hf O O O Hf O O O O C O O O O O C O O C Y Y O O C O O Y O O Y", "tags": "1000101110101100011011011111001100111011010100010001010111100101000010001122121211112122222221222112121221121122111212221221111111121222112212211111111111111111111111", "positions_angstrom": [[7.653, 10.269, 10.49], [0.514, 7.755, 8.129], [7.578, 5.099, 6.167], [5.448, 2.96, 7.521], [10.074, 9.932, 11.026], [6.96, 9.418, 5.95], [9.738, 7.463, 12.268], [9.67, 3.04, 12.157], [3.428, 0.076, 9.575], [1.35, 4.02, 5.583], [5.079, 3.37, 15.594], [0.034, 3.964, 6.567], [9.193, 2.007, 11.031], [3.796, 9.233, 13.023], [3.249, 5.728, 5.813], [6.077, 6.374, 8.421], [7.47, 6.648, 5.593], [9.953, 6.202, 9.959], [9.085, 0.506, 10.308], [3.808, 7.034, 6.577], [9.941, 2.356, 14.97], [6.704, 3.64, 18.125], [5.039, 7.69, 5.748], [10.055, 9.09, 12.428], [1.262, 5.851, 11.905], [8.979, 9.702, 13.463], [5.926, 1.593, 10.732], [5.492, 6.052, 11.485], [6.71, 7.757, 7.854], [0.316, 5.029, 7.759], [6.227, 0.298, 9.869], [2.509, 9.351, 12.038], [4.504, 6.445, 7.951], [2.979, 3.756, 7.654], [9.091, 2.568, 13.601], [2.708, 0.162, 11.074], [9.454, 4.64, 11.987], [4.164, 3.02, 8.478], [10.182, 6.056, 11.554], [1.123, 9.329, 12.923], [4.05, 3.232, 5.33], [2.033, 6.067, 9.437], [5.555, 2.891, 5.915], [5.523, 1.844, 15.493], [9.461, 0.794, 8.761], [3.743, 1.508, 8.887], [9.966, 0.881, 7.232], [4.874, 9.848, 9.862], [0.534, 10.145, 6.919], [2.902, 4.169, 6.063], [2.411, 9.718, 8.658], [6.14, 6.301, 10.018], [6.595, 4.036, 5.403], [3.841, 6.414, 16.519], [0.008, 2.388, 6.955], [6.198, 9.137, 14.245], [5.712, 7.448, 12.311], [3.85, 5.873, 11.45], [2.452, 8.062, 11.064], [0.559, 6.25, 8.77], [9.084, 4.483, 6.002], [5.065, 8.336, 13.477], [1.488, 8.949, 7.573], [4.373, 3.756, 9.877], [8.576, 0.774, 6.422], [6.12, 1.372, 5.74], [6.996, 5.216, 7.703], [7.029, 0.372, 6.676], [2.455, 6.448, 10.949], [2.605, 8.134, 6.687], [6.599, 0.377, 8.3], [6.583, 7.89, 6.23], [1.897, 7.303, 20.383], [2.638, 9.076, 21.113], [6.544, 5.592, 24.662], [1.625, 0.344, 22.856], [10.051, 3.938, 20.68], [2.736, 9.091, 23.137], [7.917, 9.488, 16.44], [9.402, 3.842, 22.657], [5.5, 2.564, 20.546], [6.979, 3.895, 20.108], [8.136, 6.368, 15.535], [8.891, 0.596, 20.425], [4.102, 2.094, 24.626], [3.676, 9.996, 17.289], [0.149, 0.341, 24.243], [4.155, 0.345, 22.662], [9.35, 2.094, 24.617], [2.739, 2.094, 23.146], [7.986, 5.591, 23.134], [9.349, 5.597, 24.613], [6.545, 9.087, 24.662], [1.667, 10.176, 17.848], [1.293, 2.092, 24.67], [5.4, 0.338, 24.247], [4.152, 3.841, 22.662], [8.384, 9.188, 21.028], [4.471, 7.193, 14.576], [6.871, 3.84, 22.855], [5.202, 7.295, 20.579], [5.399, 7.339, 24.24], [3.654, 7.372, 19.422], [5.4, 3.84, 24.247], [7.988, 2.091, 23.139], [0.196, 5.858, 20.302], [5.441, 5.179, 20.321], [1.622, 3.842, 22.856], [8.977, 3.659, 19.079], [3.883, 0.322, 19.168], [9.399, 7.341, 22.65], [6.872, 0.34, 22.852], [1.054, 2.605, 14.545], [1.273, 5.097, 16.634], [7.577, 10.451, 14.698], [0.147, 3.842, 24.245], [7.099, 9.125, 18.311], [2.736, 5.594, 23.14], [1.292, 5.594, 24.664], [9.404, 0.346, 22.655], [8.24, 5.357, 20.982], [4.15, 7.339, 22.656], [6.544, 2.088, 24.666], [5.133, 0.515, 20.651], [0.334, 8.592, 20.173], [9.04, 8.249, 18.376], [3.79, 3.803, 20.473], [8.052, 2.29, 21.066], [2.9, 2.046, 21.042], [9.45, 3.354, 16.143], [1.371, 6.94, 18.028], [0.147, 7.341, 24.237], [0.114, 1.88, 20.516], [1.619, 7.342, 22.845], [4.102, 9.09, 24.612], [7.986, 9.091, 23.132], [8.319, 2.454, 17.494], [5.314, 8.949, 17.613], [6.87, 7.341, 22.845], [1.294, 9.089, 24.662], [9.114, 7.436, 20.24], [9.351, 9.092, 24.607], [4.1, 5.594, 24.617], [6.935, 0.336, 19.483], [6.949, 7.418, 19.506], [1.631, 2.741, 13.341], [3.182, 8.448, 15.919], [5.541, 9.152, 21.039], [6.12, 1.349, 14.064], [9.251, 0.81, 18.402], [10.088, 7.611, 15.631], [1.359, 6.005, 17.329], [6.034, 4.742, 12.198], [4.344, 0.893, 16.122], [9.095, 6.995, 15.578], [1.784, 0.321, 20.058], [4.839, 4.579, 17.26], [2.737, 5.499, 21.085], [2.846, 2.778, 13.227], [3.826, 7.368, 15.702], [9.624, 0.885, 15.56], [0.841, 2.819, 12.292], [4.859, 3.018, 11.8], [6.938, 1.509, 16.363], [3.404, 3.866, 18.587], [10.144, 9.733, 17.075]]}, "structure_after_r2SCAN": {"cell_angstrom": [10.5, 10.5, 30.0], "elements": "O O Si O O O O Si Si O O Si O O O Si O O Si Si Si O O Si O O O Si O O Si Si O O O O O Si Si O O O Si Si O O Si O O Si O O O O O O O O O Si O Si Si O O O O Si Si O O Si Hf O O O Hf Hf O O O Hf O Hf O Hf Hf O O Hf Hf O O O O Hf O O O O Hf Hf O Hf Hf O O O O O O O O O Hf Hf Hf Hf O O O O O Hf O O Hf O O O O Hf O O O Hf Hf O O O Hf O O O O C O O O O O C O O C Y Y O O C O O Y O O Y", "tags": "1000101110101100011011011111001100111011010100010001010111100101000010001122121211112122222221222112121221121122111212221221111111121222112212211111111111111111111111", "positions_angstrom": [[7.663, 10.238, 10.491], [0.514, 7.755, 8.129], [7.578, 5.099, 6.167], [5.448, 2.96, 7.521], [10.115, 9.955, 10.997], [6.96, 9.418, 5.95], [9.791, 7.489, 12.264], [9.675, 3.065, 12.058], [3.441, 0.074, 9.56], [1.35, 4.02, 5.583], [5.155, 3.508, 15.249], [0.034, 3.964, 6.567], [9.144, 2.011, 10.988], [3.873, 9.269, 12.984], [3.249, 5.728, 5.813], [6.077, 6.374, 8.421], [7.47, 6.648, 5.593], [9.963, 6.22, 9.962], [9.081, 0.494, 10.289], [3.808, 7.034, 6.577], [10.078, 2.458, 14.838], [6.833, 3.956, 17.872], [5.039, 7.69, 5.748], [10.135, 9.107, 12.387], [1.296, 5.863, 11.902], [9.078, 9.736, 13.427], [5.936, 1.562, 10.717], [5.537, 6.078, 11.476], [6.71, 7.757, 7.854], [0.316, 5.029, 7.759], [6.236, 0.268, 9.859], [2.573, 9.356, 12.009], [4.504, 6.445, 7.951], [2.979, 3.756, 7.654], [9.145, 2.592, 13.521], [2.732, 0.168, 11.059], [9.473, 4.669, 11.964], [4.164, 3.02, 8.478], [10.217, 6.079, 11.547], [1.192, 9.336, 12.9], [4.05, 3.232, 5.33], [2.035, 6.066, 9.439], [5.555, 2.891, 5.915], [5.66, 2.0, 15.25], [9.461, 0.794, 8.761], [3.743, 1.508, 8.887], [9.966, 0.881, 7.232], [4.877, 9.826, 9.846], [0.534, 10.145, 6.919], [2.902, 4.169, 6.063], [2.411, 9.718, 8.658], [6.165, 6.317, 10.01], [6.595, 4.036, 5.403], [3.871, 6.622, 16.496], [0.008, 2.388, 6.955], [6.302, 9.245, 14.173], [5.788, 7.486, 12.277], [3.894, 5.893, 11.458], [2.504, 8.059, 11.055], [0.559, 6.25, 8.77], [9.084, 4.483, 6.002], [5.176, 8.415, 13.416], [1.488, 8.949, 7.573], [4.409, 3.772, 9.863], [8.576, 0.774, 6.422], [6.12, 1.372, 5.74], [6.996, 5.216, 7.703], [7.029, 0.372, 6.676], [2.494, 6.445, 10.939], [2.605, 8.134, 6.687], [6.599, 0.377, 8.3], [6.583, 7.89, 6.23], [2.053, 7.747, 20.143], [2.839, 9.52, 20.886], [6.784, 6.044, 24.427], [1.865, 0.796, 22.621], [10.204, 4.32, 20.412], [2.976, 9.543, 22.903], [8.054, 9.769, 16.364], [9.642, 4.294, 22.423], [5.725, 3.025, 20.341], [7.167, 4.338, 19.829], [8.094, 6.662, 15.351], [9.086, 1.034, 20.214], [4.342, 2.546, 24.392], [3.868, 10.217, 17.171], [0.39, 0.792, 24.009], [4.395, 0.797, 22.427], [9.591, 2.546, 24.383], [2.979, 2.546, 22.912], [8.226, 6.043, 22.9], [9.589, 6.048, 24.379], [6.786, 9.539, 24.428], [1.87, 10.423, 17.702], [1.533, 2.544, 24.436], [5.641, 0.79, 24.012], [4.393, 4.293, 22.428], [8.553, 9.624, 20.763], [4.616, 7.292, 14.561], [7.112, 4.291, 22.621], [5.32, 7.732, 20.315], [5.639, 7.791, 24.006], [3.775, 7.874, 19.139], [5.64, 4.292, 24.013], [8.228, 2.543, 22.905], [0.405, 6.24, 20.087], [5.634, 5.627, 20.07], [1.862, 4.294, 22.622], [9.125, 4.031, 18.802], [4.066, 0.768, 18.935], [9.64, 7.792, 22.416], [7.112, 0.792, 22.618], [1.15, 2.762, 14.356], [1.322, 5.367, 16.504], [7.686, 10.577, 14.559], [0.387, 4.294, 24.011], [7.309, 9.504, 18.256], [2.976, 6.045, 22.906], [1.532, 6.046, 24.43], [9.644, 0.797, 22.421], [8.454, 5.762, 20.748], [4.39, 7.791, 22.422], [6.785, 2.54, 24.432], [5.308, 0.997, 20.401], [0.498, 9.0, 19.967], [9.206, 8.509, 18.204], [4.006, 4.253, 20.234], [8.313, 2.789, 20.843], [3.152, 2.471, 20.815], [9.609, 3.488, 15.988], [1.442, 7.307, 17.775], [0.387, 7.793, 24.003], [0.33, 2.323, 20.282], [1.859, 7.794, 22.611], [4.342, 9.542, 24.378], [8.226, 9.542, 22.898], [8.428, 2.68, 17.333], [5.541, 9.257, 17.569], [7.11, 7.793, 22.61], [1.534, 9.54, 24.428], [9.285, 7.788, 20.062], [9.591, 9.544, 24.373], [4.341, 6.046, 24.383], [7.16, 0.899, 19.259], [7.152, 7.756, 19.39], [1.677, 2.812, 13.127], [3.375, 8.674, 15.818], [5.764, 9.61, 20.647], [6.235, 1.436, 13.85], [9.496, 1.082, 18.229], [10.129, 7.77, 15.497], [1.419, 6.32, 17.141], [6.104, 4.784, 12.191], [4.517, 1.057, 15.938], [9.091, 7.229, 15.421], [1.974, 0.755, 19.808], [4.986, 4.75, 16.887], [3.002, 5.982, 20.848], [2.886, 2.826, 12.981], [3.946, 7.549, 15.649], [9.847, 0.988, 15.423], [0.852, 2.832, 12.112], [4.944, 3.044, 11.765], [7.085, 1.78, 16.133], [3.62, 4.185, 18.363], [10.355, 9.921, 16.927]]}, "run_times": ["melt and quench of 2 cells with the learned potential PET-MAD, 64 runs (166 atoms): 2,106 to 6,745 s each on 4 vCPUs (AMD EPYC, Intel Xeon).", "r²SCAN relaxation, 125 runs (166 atoms): 161 to 999 s each on 16 vCPUs (AMD EPYC, Intel Xeon).", "HSE06 single point, 4 runs (166 atoms): 435 to 1,223 s each on 16 vCPUs (AMD EPYC, Intel Xeon)."]}